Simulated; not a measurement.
{"formula": "MoO3", "space_group": "Pnma", "property": "the band gap in LAK, TASK, mTASK or HLE17, semilocal stand-ins for a hybrid", "method": {"name": "a meta-GGA made for gaps, starting from the crystal as relaxed in r²SCAN+rVV10", "program": "VASP 6.6.1", "settings": {"functional": "LAK"}, "run_in": "LAK", "in_general": "Each meta-GGA is self-consistent on the ground state's structure and magnetic order, without spin–orbit coupling. In our tests against measured gaps, mean errors for s–p semiconductors and wide-gap insulators were: TASK +0.1 and −0.5 eV, mTASK +0.4 and +0.5, LAK −0.2 and −2.4, HLE17 −0.3 and −1.7, and r²SCAN −0.6 and −2.5. All were low for oxides with empty d shells, and TASK averaged −0.7 in oxides and fluorides. VASP gives the levels, and our own scripts find the band edges. Any check in GPAW calls Libxc through a wrapper of our own for LAK and HLE17, and makes some of its PAW files afresh."}, "values": {"band_gap_in_LAK_in_eV": 2.39, "excess_of_the_least_direct_gap_over_the_band_gap_in_LAK_in_eV": 0.9}, "structure": {"cell": {"a": 13.766, "b": 3.677, "c": 3.907}, "sites": [["Mo", "4c", 0.105, 0.25, 0.0779], ["O", "4c", 0.0889, 0.25, 0.5205], ["O", "4c", 0.2256, 0.25, 0.0345], ["O", "4c", 0.4338, 0.25, 0.4999]], "relaxed_in": "r²SCAN+rVV10", "starting_structure": "a measured one from the Crystallography Open Database"}, "notes_on_the_results": {"notes": ["Band gap in LAK, by VASP, on the structure that r²SCAN+rVV10 gave: 2.39 eV, indirect, from the zone-boundary point k = (0, 0.5, 0.5) to Γ. The least direct gap is 3.29 eV, at Γ. Here k is in the reciprocal axes of the conventional cell.", "Band gap in r²SCAN+rVV10 itself, by our DFT code in the ground state: 2.32 eV, indirect, from the zone-boundary point k = (0, 0.5, 0.5) to Γ."]}, "run_times": {"this_calculation": ["VASP, LAK ground state and band-edge search (16 atoms, 50 k-points): 5.9 min on 16 vCPUs (AMD EPYC)."]}}